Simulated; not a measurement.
{"formula": "BaNiRhSn2", "space_group": "I-4m2", "property": "orbital make-up of the electronic states", "method": {"name": "r²SCAN, with Löwdin's projections of the states", "program": "our DFT code", "known_error": "In our tests on 61 crystals, our DFT code and VASP agreed within 0.05 eV on a centre and 1 point on a share nine times in ten, but another choice of orbitals often changes a share by 10 to 60% of itself, and typically moves a centre by 0.1 eV, or by 0.3 for an early metal's d and 0.7 for a metal's p."}, "notes": ["Our DFT code projects the states on free atoms' orbitals, made orthogonal by Löwdin's method, and our own script averages over energy, so counts and shares are approximate.", "A shell's centre is the mean energy of the middle 80% of its filled states, over all its element's atoms, and its marks are the means around their 10% and 90% points. Its count includes its share of the bonds, so a formally empty shell has one too.", "Energies are from the Fermi level, and states are counted down to −12 eV, or −17 for Ba 5p, Sn 5s and Sn 5p. A shell may have gaps between its marks, so its centre is a mean and needn't be a level. Weight in a distant band can pull a mark far out, and the centre too.", "Densities of states are of both spins, and are converged to about 5%, except beside narrow peaks and in dips. Those at the Fermi level are averaged over about 0.1 eV, so beside a steep edge they take in its tail.", "The rest of the states lies in shells that aren't named, such as most elements' outer s, or in no orbital, as between the atoms. Most metals' empty p shells aren't projected on, so their neighbours' counts and shares take in part of that weight.", "The empty d shell of Ba is projected on for the shares, and not for the counts.", "The d shell of Ba is wide enough to take in part of the neighbours' states, so its weight at the Fermi level can be too high.", "These states are calculated without spin–orbit coupling, which would split Ba 5p and Sn 5p."], "structure": {"cell": {"a": 4.594, "c": 11.403}, "sites": [["Ba", "2a", 0, 0, 0], ["Ni", "2c", 0, 0.5, 0.25], ["Rh", "2d", 0, 0.5, 0.75], ["Sn", "4e", 0, 0, 0.3527]], "relaxed_in": "r²SCAN", "starting_structure": "a calculated one from the Alexandria database"}, "values": {"filled_shells": {"Ba 5p": {"electrons_per_atom": 6.0, "centre_eV": -13.66, "lower_mark_eV": -13.8, "upper_mark_eV": -13.2}, "Ni 3d": {"electrons_per_atom": 9.0, "centre_eV": -1.64, "lower_mark_eV": -2.6, "upper_mark_eV": -0.9}, "Rh 4d": {"electrons_per_atom": 8.6, "centre_eV": -2.33, "lower_mark_eV": -3.7, "upper_mark_eV": -0.9}, "Sn 5s": {"electrons_per_atom": 1.6, "centre_eV": -7.62, "lower_mark_eV": -8.7, "upper_mark_eV": -3.8}, "Sn 5p": {"electrons_per_atom": 3.0, "centre_eV": -2.7, "lower_mark_eV": -5.0, "upper_mark_eV": -0.6}}, "states_at_the_fermi_level_per_eV_per_atom": 0.7, "mean_states_per_eV_per_atom_in_ranges_from_the_fermi_level": {"−1.5 to 0 eV": 0.98, "−0.3 to 0 eV": 0.75, "0 to 0.3 eV": 0.69, "0 to 1.5 eV": 0.53}, "shares_at_the_fermi_level_percent": {"Sn 5p": 32, "Rh 4d": 25, "Ni 3d": 21, "Ba 5d": 12, "Sn 5s": 3, "the rest": 8}, "states_at_the_fermi_level_per_eV_per_atom_of_its_element": {"Ba 5d": 0.41, "Ni 3d": 0.74, "Rh 4d": 0.87, "Sn 5s": 0.055, "Sn 5p": 0.56}}, "ground_state": {"method": "r²SCAN", "program": "our DFT code", "energy_above_hull_meV_per_atom": 75, "magnetic_order": "none"}, "notes_on_the_results": {"notes": ["Within 1.5 eV of the Fermi level the density of states, per eV and atom and averaged over about 0.1 eV, is highest (2.98) at −1.40 eV. It stays above half of that from −1.88 to −1.23 eV, which reaches beyond those 1.5 eV. Within 1.5 eV of the Fermi level it is lowest (0.30) at the upper end of that range."]}, "run_times": {"this_property": ["Our DFT code, r²SCAN single point with density of states, 2 runs (5 atoms, 8×8×8 k-mesh, 16×16×16 k-mesh for the density of states): 82 to 93 s each on 4 vCPUs (AMD EPYC).", "Of these, the runs added for the analysis of the shells (methods run: r²SCAN) used 5.5 vCPU-minutes.", "Of these, the runs added for the analysis of the Fermi level (methods run: r²SCAN) used 6.2 vCPU-minutes.", "A calculation may also rest on runs that weren't added for it."]}}